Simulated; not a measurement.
{"formula": "TaRhSi", "space_group": "Pnma", "property": "Seebeck coefficient against doping and temperature", "of": {"carriers": "electrons"}, "method": {"name": "Boltzmann equation at a constant relaxation time, on HSE06's bands with spin–orbit coupling, as our own script fitted them to its levels and r²SCAN's", "program": "The DFT code and BoltzTraP2 26.3.1", "known_error": "In our tests on five undoped semimetals at 300 K, it had the wrong sign in two, and missed the measured coefficients by 8 to 79 μV/K, while it gave another, Fe₂VAl, a false gap of about 1 eV. In later tests with the DFT code on ScAs and WSi₂, whose bands overlap by over 1 eV, it had the right signs, and missed their small coefficients by up to 7 μV/K. Our only test on a doped crystal whose bands overlap by over 0.1 eV in r²SCAN was Cu₃SbSe₄, which is really a semiconductor, and there it missed measured coefficients by up to 370 μV/K."}, "notes": ["BoltzTraP2 interpolated the bands from 750 k-points that symmetry leaves distinct, and misses further points near the edges by about 4 meV.", "Each mass is that of one parabolic band with as many electrons and the same conductivity or Seebeck coefficient. Those are of the electrons alone, and count the undoped crystal's own among them.", "The values without an axis are for grains of all orientations side by side.", "While one sign of carrier conducts, the coefficient depends on how the relaxation time changes with energy, and not on its length. The second set of values has scattering in proportion to the density of states, which in doped crystals missed measurements by more, nearly always falling short, and sometimes had the wrong sign. Among undoped semimetals it had the measured sign in CoSi, NbP, NbAs, TaAs and ScAs, but on r²SCAN's bands not in Fe₂VAl.", "Doping only moves the Fermi level in the static crystal's bands, which is crude at 10²¹ per cm³. Phonon drag and polarons are left out, and whether the crystal can be so doped or so heated isn't calculated."], "caution": "Some of these results are doubtful; see the notes after them.", "structure": {"cell": {"a": 6.378, "b": 3.737, "c": 7.293}, "sites": [["Ta", "4c", 0.0254, 0.25, 0.1728], ["Rh", "4c", 0.1444, 0.25, 0.5639], ["Si", "4c", 0.268, 0.25, 0.8755]], "relaxed_in": "r²SCAN", "starting_structure": "a measured one from the Crystallography Open Database"}, "values": {"net_doping_per_cm3": [1e+18, 1e+19, 1e+20, 1e+21], "seebeck_coefficient_microvolt_per_K": {"300 K": [9, 9, 8, -11], "600 K": [7, 7, 5, -14], "900 K": [2, 2, 0, -16]}, "seebeck_coefficient_with_scattering_by_density_of_states_microvolt_per_K": {"300 K": [-14, -14, -16, -6], "600 K": [-25, -25, -25, -12], "900 K": [-27, -27, -26, -12]}, "seebeck_coefficient_by_axis_microvolt_per_K": {"a": {"300 K": [16, 16, 15, -10], "600 K": [16, 16, 14, -11], "900 K": [11, 10, 9, -13]}, "b": {"300 K": [5, 5, 4, -15], "600 K": [1, 1, -1, -21], "900 K": [-3, -3, -5, -22]}, "c": {"300 K": [10, 10, 10, -4], "600 K": [7, 7, 7, -4], "900 K": [3, 3, 2, -7]}}, "conductivity_over_relaxation_time_1e18_per_ohm_m_s": {"300 K": [60, 60, 59, 61], "600 K": [62, 62, 61, 63], "900 K": [64, 64, 64, 66]}, "conductivity_over_relaxation_time_by_axis_1e18_per_ohm_m_s": {"a": {"300 K": [50, 50, 49, 48], "600 K": [51, 51, 51, 50], "900 K": [54, 54, 53, 53]}, "b": {"300 K": [81, 81, 81, 91], "600 K": [86, 86, 86, 94], "900 K": [91, 91, 91, 98]}, "c": {"300 K": [49, 49, 48, 44], "600 K": [48, 48, 47, 46], "900 K": [48, 48, 48, 47]}}, "undoped_seebeck_coefficient_microvolt_per_K": {"300 K": 9, "600 K": 7, "900 K": 2}, "undoped_seebeck_coefficient_with_scattering_by_density_of_states_microvolt_per_K": {"300 K": -14, "600 K": -25, "900 K": -27}, "undoped_seebeck_coefficient_by_axis_microvolt_per_K": {"a": {"300 K": 16, "600 K": 16, "900 K": 11}, "b": {"300 K": 5, "600 K": 1, "900 K": -3}, "c": {"300 K": 10, "600 K": 7, "900 K": 3}}, "undoped_conductivity_over_relaxation_time_1e18_per_ohm_m_s": {"300 K": 60, "600 K": 62, "900 K": 64}, "undoped_conductivity_over_relaxation_time_by_axis_1e18_per_ohm_m_s": {"a": {"300 K": 50, "600 K": 51, "900 K": 54}, "b": {"300 K": 81, "600 K": 86, "900 K": 91}, "c": {"300 K": 49, "600 K": 48, "900 K": 48}}, "undoped_carriers_of_each_sign_per_cm3": {"300 K": 5e+20, "600 K": 5.8e+20, "900 K": 7e+20}, "fermi_level_above_the_conduction_band_bottom_eV": {"300 K": [0.27, 0.27, 0.28, 0.4], "600 K": [0.28, 0.28, 0.29, 0.4], "900 K": [0.29, 0.29, 0.3, 0.4]}, "conductivity_mass_in_electron_masses": {"300 K": [0.41, 0.41, 0.42, 0.55], "600 K": [0.45, 0.45, 0.46, 0.59], "900 K": [0.52, 0.52, 0.53, 0.65]}, "seebeck_mass_in_electron_masses": {"300 K": [0.76, 0.76, 0.75, 0.72], "600 K": [0.76, 0.76, 0.76, 0.75], "900 K": [0.78, 0.78, 0.78, 0.78]}, "highest_power_factor_over_relaxation_time_1e10_W_per_m_K2_s": {"300 K": 0.76, "600 K": 1.3, "900 K": 1.7}, "doping_at_that_power_factor_per_cm3": {"300 K": 1e+21, "600 K": 1e+21, "900 K": 1e+21}, "seebeck_coefficient_at_that_power_factor_microvolt_per_K": {"300 K": -11, "600 K": -14, "900 K": -16}, "overlap_of_these_bands_eV": 0.6}, "ground_state": {"method": "r²SCAN", "program": "dft", "energy_above_hull_meV_per_atom": 0, "magnetic_order": "none"}, "notes_on_the_results": {"notes": ["The bands are r²SCAN's, corrected by a fit to HSE06's own levels at 54 k-points. Near the edges the fit misses a point that is left out of it by about 16 meV, on average.", "The bands have an overlap of 0.60 eV, against an overlap of 0.45 eV in r²SCAN with spin–orbit coupling. A narrow gap or an overlap can change much with the method, and these results with it.", "Within 0.3 eV of their bottom, the conduction bands have minima at a point near k = (0.33, 0, 0.42) (4 valleys). Here k is in the reciprocal axes of the conventional cell. Valleys with a barrier of under 15 meV between them count as one.", "If the real crystal has a gap, even HSE06 may leave it too narrow or closed, since the structure was relaxed without one, which can move the bonds that set it.", "The undoped crystal's own electrons and holes change the coefficient by 10 μV/K or more up to 10²¹ per cm³ at 300 K, up to 10²¹ at 600 K and up to 10²¹ at 900 K, and the second set's often at heavier doping and lower temperature too. Those values, of which some even have their sign reversed, hang on the overlap, and on giving electrons and holes the same relaxation time.", "The undoped values hang on the overlap, and the coefficient above all on the assumption that electrons and holes have the same relaxation time. At 300, 600 and 900 K the two sets disagree even in its sign, so the bands alone don't settle it.", "The highest power factor is sought among the dopings of 10¹⁷ to 10²¹ per cm³ that give the coefficient the carriers' own sign, and leave the Fermi level within 0.5 eV of the overlap. At 300, 600 and 900 K it is still rising at one of those limits. At 300, 600 and 900 K its coefficient is under 100 μV/K in size, so the carriers' own conduction of heat would leave a poor thermoelectric."]}, "run_times": {"this_property": ["r²SCAN+SOC single point with band energies, 15 runs (12 atoms, 320 k-points): from 22 s (bands at 12 k-points) to 45 s (bands at 84 k-points) on 16 vCPUs (AMD EPYC), summing to 8.2 min.", "Gaussian-process model of a hybrid's correction to the bands, 4 runs: 2 to 4 s each on 4 vCPUs (Intel Xeon), summing to 10 s.", "HSE06+SOC single point with band energies, 4 runs (12 atoms, 45 k-points, light settings): from 97 s (bands at 9 k-points) to 1.9 min (bands at 12 k-points) on 16 vCPUs (AMD EPYC), summing to 7.0 min.", "BoltzTraP2, band interpolation and Boltzmann transport (12 atoms, 11 bands, 750 irreducible k-points): 20 s on 4 vCPUs (Intel Xeon).", "BoltzTraP2, band interpolation and search for valleys (12 atoms, 11 bands, 750 irreducible k-points): 17 s on 4 vCPUs (Intel Xeon).", "Together these used 4.1 vCPU-hours."]}}